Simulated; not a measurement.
{"film": "amorphous TiO₂", "guest": "Zn", "method": "Plane-wave PAW DFT in our DFT code, at Γ, in fixed periodic cells with one added atom of the guest. Many starts were proposed by a learned potential, and r²SCAN found every structure here, with a cutoff of 330 eV, coarse grids and a held total spin. Energies are single points at those structures, with a free spin and the program's search for lower electronic states, in r²SCAN, r²SCAN+rVV10 and PBEsol at 570 eV, and in HSE06 and DD-PBE0 at 510 eV. (The cutoffs are smooth, and the program's warnings quote their upper ends, 10% higher.) Another method may prefer another site, spin or path than r²SCAN's. DD-PBE0 is PBE0 with 1/ε∞ of exact exchange, here 0.18. A full shell with a wide gap was tested for a magnetic state only in r²SCAN. There is no spin–orbit coupling, and no thermal or zero-point term. A cell's highest filled and lowest empty Kohn–Sham levels are given where they lie at the guest, shifted for its images, which can put them outside the gap.", "cells": "The film is modelled by 6 periodic cells, with no surface, which were chosen from 8 for a low energy and a wide gap. First the learned potential PET-MAD-S 1.6 quenched them from the melt at a median rate of about 50 K/ps, with springs to keep hot anions from pairing. r²SCAN, in an earlier build of our DFT code, then aged each by keeping whichever of over 100 local disturbances lowered it, and r²SCAN+rVV10 relaxed it to zero stress. This record uses 3 of them.", "check_against_measurements": "We found no measured energy of solution or charge level to check these against. Ten ions' bonds in silica, two silicate glasses and As₂Se₃ were a mean of 3.7% from those in X-ray absorption, and mostly too long, which missed our mark of 3%. The measured ions have compensating charges nearby, which these lack, and six are in a glass of another composition.", "known_errors": "Cells scatter by a median 0.14 eV, and in 10 trials another seed's first search moved the stablest energy by a mean of 0.15 eV (each about 6% of a typical one), and at worst by 0.65 eV. In cells four times as large, 9 energies at charge +1 moved by a mean of 0.02 eV (about 1%), 16 at +2 by 0.10 eV (2%), and 10 at higher charges by 0.25 eV (5%), and at worst by 0.53 eV. About a tenth of charged sites have a potential that is centred away from the guest, and can be further off. VASP's r²SCAN, at the same structures, differed from 21 energies of solution by a mean of 0.04 eV (1.5%). A search twice as hard found a site over 0.1 eV lower for 16 of 81 charges, and ended that much higher for 3. Real films have rarer and deeper sites, and other defects, than a few small cells do, and their density may differ.", "film_alone": {"atoms_in_a_cell": {"O": 72, "Ti": 36}, "density_g_per_cm3": 3.83, "r²SCAN_permittivity_at_Γ_as_a_median_of_three_cells": {"static": 33.0, "optical": 5.44}, "gap_at_Γ_eV": {"r²SCAN": 3.01, "r²SCAN+rVV10": 3.01, "PBEsol": 2.63, "HSE06": 4.2, "DD-PBE0": 4.3}}, "definitions": "An energy of solution is that of moving one atom from its own crystal (hcp Zn, relaxed in each semilocal method on a dense mesh), or from the vacuum, to the lowest site found in a cell. Any electrons go to or from the middle of that method's gap. A real contact sets another Fermi level, and each eV higher adds the charge × 1 eV, so a negative energy needn't mean that the metal dissolves. A charge is the whole cell's, and needn't be the guest's oxidation state. Its images are corrected by Kumagai and Oba's scheme. Charges from 0 to +2 were tried. A learned potential relaxed over 100 starts in a cell, in its voids and its bonds, and at each charge r²SCAN relaxed the lowest few and some others. In cell 1 r²SCAN also started from low sites found there for Rh, Ge and Pt. In cell 2 r²SCAN also started from low sites found there for Au, Fe and Pt. In cell 3 r²SCAN also started from low sites found there for Pt, Mn and Rh. The guest replaces no atom, so a slow reaction with the film could end lower. A charge has values only if r²SCAN leaves no loose electron, hole or spin in the film in at least half of the cells, though the film's own bonds may take up or give a pair of electrons. A level under 0 or over the gap lies in a band. Two of the film's atoms count as bonded up to 0.33 Å over their covalent radii's sum, unless both are Si, Ge, B or P and they share two or more N, O or C neighbours. A bond is listed as broken or made only if their distance also changes by over 0.5 Å, and a metal's contacts with metals, Si or Ge aren't listed.", "stablest_charge_at_mid-gap": {"r²SCAN": "+2", "r²SCAN+rVV10": "+2", "PBEsol": "+2", "HSE06": "+2", "DD-PBE0": "+2"}, "its_mean_energy_of_solution_eV": {"from_its_crystal": {"r²SCAN": -2.85, "r²SCAN+rVV10": -2.96, "PBEsol": -2.43}, "from_the_free_atom": {"r²SCAN": -4.33, "r²SCAN+rVV10": -4.64, "PBEsol": -4.01, "HSE06": -4.27, "DD-PBE0": -4.0}}, "methods_agree_on": {"the_sign_from_its_crystal": true, "the_sign_from_the_free_atom": true}, "by_charge": {"+2": {"mean_from_its_crystal_eV": {"r²SCAN": -2.85, "r²SCAN+rVV10": -2.96, "PBEsol": -2.43}, "mean_from_the_free_atom_eV": {"r²SCAN": -4.33, "r²SCAN+rVV10": -4.64, "PBEsol": -4.01, "HSE06": -4.27, "DD-PBE0": -4.0}, "r²SCAN_lowest_sites": {"cell 1": {"from_its_crystal_eV": -2.73, "charge_correction_in_that_eV": 0.12, "film's_bonds_changed": {"broken": {"Ti–O": 3}, "made": {"Ti–O": 3}}, "neighbours_Å": "O 2.01, O 2.02, O 2.02, O 2.06", "guest's_Bader_charge_e": 1.41, "cell's_moment_μB": 0, "atoms_within_3.6_Å_of_the_guest_xyz": "O -0.77 -0.77 -1.69; O 0.26 -1.17 1.63; O 1.70 1.10 0.10; O -0.71 1.78 0.76; O -3.07 0.42 0.47; O 2.56 -0.65 -1.71; O -1.86 2.04 -1.51; Ti 0.68 3.02 0.83; O 0.48 0.91 3.15; Ti -1.75 0.61 -2.84; O -2.22 -1.23 2.27; Ti -0.55 -0.73 3.30; Ti 2.94 0.87 1.53; Ti -2.51 2.35 0.29; Ti -0.71 -2.49 -2.35; O 0.54 3.32 -1.09; O -0.15 1.53 -3.20; Ti 1.70 -2.29 2.17"}, "cell 2": {"from_its_crystal_eV": -3.07, "charge_correction_in_that_eV": 0.14, "film's_bonds_changed": {"broken": {"Ti–O": 2}, "made": {"Ti–O": 1}}, "neighbours_Å": "O 1.93, O 1.97, O 2.05, O 2.06", "guest's_Bader_charge_e": 1.39, "cell's_moment_μB": 0}, "cell 3": {"charge_correction_in_that_eV": 0.2, "film's_bonds_changed": {"broken": {"Ti–O": 6}, "made": {"Ti–O": 6}}, "neighbours_Å": "O 1.92, O 2.04, O 2.05, O 2.05, O 2.10", "guest's_Bader_charge_e": 1.41, "cell's_moment_μB": 0, "atoms_within_3.6_Å_of_the_guest_xyz": "O 1.34 0.10 1.38; O -1.46 0.22 1.41; O 0.14 1.08 -1.74; O 0.34 -1.81 -0.91; O -1.81 -0.28 -1.03; Ti -1.49 -2.32 -1.60; Ti -3.19 -0.20 0.29; Ti 1.80 1.03 -2.46; Ti -1.68 0.70 -2.67; O 2.97 0.20 -1.35; Ti 1.39 -1.05 2.94; O -2.65 -2.20 0.02; Ti 2.94 1.09 1.58; O -0.08 2.74 2.21; Ti -1.93 2.28 1.86; O -0.46 -1.53 3.20; Ti 1.38 -2.42 -2.27"}}}}, "charges_with_no_value": {"0": "In r²SCAN an electron lies in the film, away from the guest, in most or all of the cells.", "+1": "In r²SCAN an electron lies in the film, away from the guest, in most or all of the cells."}, "run_times": ["the guest's starting places, by geometry alone, 3 runs: 7 to 8 s each on 4 vCPUs (Intel Xeon).", "relaxations with a learned potential, and not DFT, 18 runs (109 atoms): 6 to 19 s each on one shared H100.", "relaxations at each charge, in r²SCAN at the searches' cutoff, in our DFT code, 3 runs (109 atoms): 512 to 929 s each on 8 vCPUs (AMD EPYC, AMD EPYC 9755).", "relaxations at each charge, in r²SCAN at the searches' cutoff, in our DFT code, 3 runs (109 atoms): 207 to 251 s each on 4 vCPUs (AMD EPYC 9755).", "single points in r²SCAN, then r²SCAN+rVV10, then PBEsol, with the search for lower states, in our DFT code, 6 runs (108 to 109 atoms): 77 to 280 s each on 8 vCPUs (AMD EPYC, AMD EPYC 9755, Intel Xeon).", "single points in HSE06, then DD-PBE0, with the search for lower states, in our DFT code, 3 runs (108 atoms): 14 to 15 s each on one H200.", "relaxations of the film with the guest taken out, in r²SCAN at the searches' cutoff, in our DFT code, 5 runs (108 atoms): 53 to 241 s each on 4 vCPUs (AMD EPYC 9755, Intel Xeon).", "single points in HSE06, then DD-PBE0, with the search for lower states, in our DFT code, 3 runs (109 atoms): 16 to 20 s each on one H100.", "single points in r²SCAN, with the search for lower states, in our DFT code, 2 runs (108 atoms): 98 to 124 s each on 8 vCPUs (AMD EPYC 9755).", "the free atom in r²SCAN, in our DFT code (1 atoms): 19 s on 8 vCPUs (AMD EPYC).", "the free atom in r²SCAN+rVV10, in our DFT code (1 atoms): 18 s on 8 vCPUs (AMD EPYC).", "the free atom in PBEsol, in our DFT code (1 atoms): 8 s on 8 vCPUs (AMD EPYC).", "the free atom in HSE06, in our DFT code (1 atoms): 29 s on 8 vCPUs (AMD EPYC).", "the free atom in DD-PBE0, in our DFT code (1 atoms): 57 s on 8 vCPUs (Intel Xeon).", "the guest's own crystal, relaxed in r²SCAN, in our DFT code (2 atoms): 11 s on 8 vCPUs (AMD EPYC).", "the guest's own crystal, relaxed in r²SCAN+rVV10, in our DFT code (2 atoms): 12 s on 8 vCPUs (AMD EPYC).", "the guest's own crystal, relaxed in PBEsol, in our DFT code (2 atoms): 8 s on 8 vCPUs (AMD EPYC)."]}